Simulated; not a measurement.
{"formula": "Fr3AmF8", "space_group": "I4/mmm", "property": "electric field gradients and quadrupole couplings", "method": {"name": "r²SCAN", "program": "dft", "known_error": "In our tests on 74 crystals, none a known magnet or with a U, 83 quadrupole couplings lay typically 10% from the measured ones, but small ones can be far off, and in four salts with nearly degenerate d orbitals Fe's Mössbauer splittings were mostly 1.6 to 3 times too large."}, "notes": ["The gradients are for atoms at rest. Vzz is the tensor's principal value of largest size. A site's number counts its element's sites in the structure's order.", "Spin–orbit coupling is left out, which can move the gradients at and beside Am. In our tests it moved some heavy elements' by next to nothing, and Bi's in Bi₂Se₃ by over half.", "We haven't compared a gradient at Fr1 and Fr2 with measurement, so the known error doesn't cover it.", "The gradients are those of the magnetic state, whose order, uneven filling of the orbitals or slight distortion can give a site a gradient or an asymmetry that the structure's symmetry forbids. Where it makes a site's atoms differ, the largest is given.", "The remaining notes are on the crystal's structure and ground state.", "Nearly all the compounds of Am and Fr from which the hull is built are copies of like elements' compounds, so a missing competing phase is likelier than usual.", "A partly filled 5f shell has several states in r²SCAN, and a calculation can end in one that is up to 0.1 eV per atom above the lowest, with another gap and another ranking of the magnetic orders. In our tests against measurement, r²SCAN bound trivalent americium too weakly, by about 0.8 eV for each Am atom, and tetravalent by 0.4. So it can make americium divalent where it really isn't.", "The ground state's moments on americium are the spins alone, without the orbital moments that spin–orbit coupling brings. In trivalent americium, the usual kind, the orbital moment cancels the spin, so americium may really have no moment.", "r²SCAN puts the filled 5f levels of americium too high and the empty ones too low, so the real gap may be much wider than r²SCAN's, as it was by 1.5 to 2 eV in our tests of three dioxides.", "r²SCAN can choose the wrong magnetic order, or give one to a crystal that really has none."], "caution": "The crystal's structure or ground state is in some doubt; see the notes after the results.", "values": {"sites": {"Fr1": {"Vzz_1e21_V_per_m2": 30.9, "asymmetry": 0.0}, "Fr2": {"Vzz_1e21_V_per_m2": -16.4, "asymmetry": 0.0}, "Am": {"Vzz_1e21_V_per_m2": null}, "F": {"Vzz_1e21_V_per_m2": 9.32, "asymmetry": 0.03, "Vzz_axis": "towards a neighbouring Am"}}}, "structure": {"cell": {"a": 6.528, "c": 12.983}, "sites": [["Fr", "2a", 0, 0, 0], ["Fr", "4d", 0, 0.5, 0.25], ["Am", "2b", 0, 0, 0.5], ["F", "16m", 0.1917, 0.1917, 0.401]], "relaxed_in": "r²SCAN", "starting_structure": "a guess, made by putting other elements into another crystal's structure, with its cell estimated from like compounds, by learned potentials and a fit to DFT's volumes"}, "ground_state": {"method": "r²SCAN", "program": "dft", "energy_above_hull_meV_per_atom": 0, "magnetic_order": "ferromagnetic", "kind_of_order_is_decided_in_this_method": false}, "notes_on_the_results": {"notes": ["In 10²¹ V/m², Vzz comes out as −27.4 (asymmetry 0.00) at Am. That isn't given as a value, since the f shell may be partly filled, and this calculation can't be relied on for which of its orbitals are filled.", "Among the atoms of F, Vzz lies along 4 different directions.", "By Löwdin's projections, F's p orbital along the axis of Vzz holds 1.77 electrons, and the two across it 1.91 each on average. These counts move charge from anions to cations, so they compare only between sites with like neighbours, and to about 0.03 electron. In our tests an imbalance of under 0.2 electron followed the gradient poorly.", "The remaining notes are on the crystal's structure and ground state.", "The magnetic order is undecided, since the lowest states are too close to rank with confidence."]}, "run_times": {"this_property": ["r²SCAN single point with electric field gradients (12 atoms, 128 k-points, spin-polarised): 91 s on 4 vCPUs (Intel Xeon).", "r²SCAN single point (12 atoms, 128 k-points, spin-polarised): 2.0 min on 4 vCPUs (Intel Xeon).", "Together these used 14 vCPU-minutes."]}}